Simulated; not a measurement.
{"formula": "Y2Ir3ZnSi4", "space_group": "P-4m2", "property": "electric field gradients and quadrupole couplings", "method": {"name": "r²SCAN", "program": "dft", "known_error": "These runs use's own PAW data, which differ from the ground state's."}, "notes": ["The gradients are for atoms at rest. Vzz is the tensor's principal value of largest size. A coupling is the size of eQVzz/h, for the isotope's tabulated quadrupole moment Q (Stone, IAEA, INDC(NDS)-0833, 2021). A site's number counts its element's sites in the structure's order.", "Spin–orbit coupling is left out, which can move the gradients at and beside Ir. In our tests it moved some heavy elements' by next to nothing, and Bi's in Bi₂Se₃ by over half."], "caution": "Some of these results are doubtful; see the notes after them.", "values": {"sites": {"Y": {"Vzz_1e21_V_per_m2": 4.44, "asymmetry": 0.45}, "Ir1": {"Vzz_1e21_V_per_m2": -17.3, "asymmetry": 0.0, "Vzz_axis": "along c", "isotope": "191Ir", "quadrupole_coupling_size_MHz": 341, "highest_NQR_line_MHz": 170}, "Ir2": {"Vzz_1e21_V_per_m2": -2.07, "asymmetry": 0.42, "Vzz_axis": "at right angles to c", "isotope": "191Ir", "quadrupole_coupling_size_MHz": 40.9, "highest_NQR_line_MHz": 21.0}, "Zn": {"Vzz_1e21_V_per_m2": 0.92, "asymmetry": 0.0, "isotope": "67Zn", "quadrupole_coupling_size_MHz": 2.72, "highest_NQR_line_MHz": 0.815}, "Si1": {"Vzz_1e21_V_per_m2": -1.41, "asymmetry": 0.0}, "Si2": {"Vzz_1e21_V_per_m2": -1.34, "asymmetry": 0.0}, "Si3": {"Vzz_1e21_V_per_m2": 2.01, "asymmetry": 0.09}}}, "structure": {"cell": {"a": 4.089, "c": 10.019}, "sites": [["Y", "2g", 0, 0.5, 0.2548], ["Ir", "1a", 0, 0, 0], ["Ir", "2g", 0, 0.5, 0.6255], ["Zn", "1b", 0.5, 0.5, 0], ["Si", "1c", 0.5, 0.5, 0.5], ["Si", "1d", 0, 0, 0.5], ["Si", "2g", 0, 0.5, 0.8604]], "relaxed_in": "r²SCAN", "starting_structure": "a calculated one from the Alexandria database"}, "ground_state": {"method": "r²SCAN", "program": "dft", "energy_above_hull_meV_per_atom": 64, "magnetic_order": "none"}, "notes_on_the_results": {"notes": ["By Löwdin's projections in the DFT code, Ir1's d orbitals hold 8.21 electrons, and dxy + dx²−y² − (dxz + dyz)/2 − dz² is −0.03, with z along the axis of Vzz; Ir2's d orbitals hold 8.17 electrons, and dxy + dx²−y² − (dxz + dyz)/2 − dz² is +0.02, with z along the axis of Vzz. These counts move charge from anions to cations, so they compare only between sites with like neighbours, and to about 0.03 electron. A positive imbalance makes Vzz more positive, but uneven p orbitals, which aren't counted, often outweigh it.", "The gradient at Ir1 and Ir2 is less sure than the known error says.", "At Y, Zn, Si1, Si2 and Si3, a coarser mesh of k-points may change the gradient by up to a quarter, or by 0.04 × 10²¹ V/m² where it is small."]}, "run_times": {"this_property": ["r²SCAN single point with electric field gradients (10 atoms, 2,312 k-points): 2.2 min on 4 vCPUs (Intel Xeon).", "r²SCAN single point with electric field gradients on a coarser k-mesh as a check (10 atoms, 1,152 k-points): 64 s on 4 vCPUs (Intel Xeon).", "r²SCAN single point (10 atoms, 576 k-points): 37 s on 4 vCPUs (AMD EPYC).", "Together these used 16 vCPU-minutes."]}}